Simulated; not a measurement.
{"formula": "TmFeO3", "space_group": "Pnma", "property": "relaxed structure and ground state", "method": {"name": "r²SCAN+rVV10", "program": "our DFT code", "in_general": "The crystal is relaxed with density functional theory in our DFT code, a plane-wave PAW code, using r²SCAN+rVV10, with spin. That is r²SCAN, a meta-GGA functional, with the nonlocal rVV10 term for dispersion forces. DFT starts from a learned potential's guess (PET-MAD or PET-OMat) where that lies near the starting structure, and from the starting structure too where the guess goes far. A few collinear magnetic orders are tried wherever a moment survives, and the relaxation keeps the starting symmetry unless such an order lowers it. All this is at 0 K, for perfectly ordered crystals, without zero-point energy, spin–orbit coupling or a Hubbard U.", "caveats": ["Holding 4f in the core leaves false steps in formation energy. Beyond La's own error against measurement, our sesquioxides in plain r²SCAN are bound too weakly by 0.4 eV for each Pr, 0.25 for Nd and 0.1 for Sm, and too strongly by up to 0.1 for Tb to Er and 0.2 for Tm.", "The steps are smaller in alloys. The energy above competing phases mostly cancels these steps. A frozen 4f shell overstates the lanthanides' contraction. In our r²SCAN tests against measured cells, insulators' volumes were typically 2% too large with Pr or Nd and 1 to 2% too small with Dy to Tm, against 0.5% too large with Y, La or Lu.", "Our PAW files hold the 4f electrons of Tm in the core, as those of a trivalent ion, so its 4f moments and levels are left out unless a method treats that shell by name."]}, "notes": ["Tm is calculated as trivalent, with its 4f electrons held in the core, so their moment and levels are left out. Its PAW file is pslibrary's, regenerated by Quantum ESPRESSO 7.5's atomic code with an added f projector that was set by agreement with VASP.", "Holding 4f in the core leaves false steps in formation energy. Beyond La's own error against measurement, our sesquioxides in plain r²SCAN are bound too weakly by 0.4 eV for each Pr, 0.25 for Nd and 0.1 for Sm, and too strongly by up to 0.1 for Tb to Er and 0.2 for Tm. Gd's and Lu's, with 4f in the valence, are 0.15 and 0.2 too weak on that scale. The steps are smaller in alloys. The energy above competing phases mostly cancels these steps. A frozen 4f shell overstates the lanthanides' contraction. In our r²SCAN tests against measured cells, insulators' volumes were typically 2% too large with Pr or Nd and 1 to 2% too small with Dy to Tm, against 0.5% too large with Y, La or Lu."], "values": {"volume_Å3_per_atom": 10.78, "density_g_per_cm3": 8.4, "band_gap_eV": 1.62, "least_direct_gap_eV": 1.62, "magnetic_order_without_4f_moments": "antiferromagnetic", "net_spin_moment_without_4f_moments_μB_per_formula_unit": 0.0, "largest_atomic_spin_moment_without_4f_moments_μB": 3.79}, "structure": {"cell": {"a": 5.55, "b": 7.511, "c": 5.172}, "sites": [["Tm", "4c", 0.0746, 0.25, 0.4778], ["Fe", "4a", 0, 0, 0], ["O", "4c", 0.455, 0.25, 0.6215], ["O", "8d", 0.1927, 0.5614, 0.6888]], "relaxed_in": "r²SCAN+rVV10", "starting_structure": "a measured one from the Crystallography Open Database", "before_relaxation": {"space_group": "Pnma", "cell": {"a": 5.576, "b": 7.584, "c": 5.251}, "sites": [["Tm", "4c", 0.0691, 0.25, 0.481], ["Fe", "4a", 0, 0, 0], ["O", "4c", 0.4559, 0.25, 0.6148], ["O", "8d", 0.1943, 0.5587, 0.6907]]}}, "measured": ["Measured at an unlisted temperature: a = 5.576 Å, b = 7.584 Å and c = 5.251 Å (Marezio et al., Acta Crystallographica B 26, 2008, 1970; COD 2107088). The relaxed volume is 2.9% smaller. In the measured cell, the relaxed fractional coordinates put every atom within 0.04 Å of its measured place."], "notes_on_the_results": {"notes": ["Relaxed TmFeO₃: space group Pnma, 20 atoms in the primitive cell, 10.78 Å³ per atom, 8.40 g/cm³", "Neighbours: Tm has 8 O at 2.18 to 2.66 Å [1 more O at 3.17 Å]. Fe has 6 O (2 at 1.99, 2 at 2.00 and 2 at 2.02 Å) [FeO₆ octahedron]. O1 has 2 Fe at 2.00 Å and 2 Tm at 2.18 and 2.24 Å. O2 has 2 Fe at 1.99 and 2.02 Å (143° apart) and 3 Tm (1 at 2.22, 1 at 2.43 and 1 at 2.66 Å). The shortest Tm–Fe distance is 3.02 Å, Tm–Tm 3.64 Å and Fe–Fe 3.76 Å.", "Formation energy: −2.935 eV per atom, from hcp Tm (space group P6_3/mmc), ferromagnetic bcc Fe (space group Im-3m) and O₂ molecules.", "Magnetism: antiferromagnetic, with no net moment. Spins are opposed in all of the Fe–Fe pairs at 3.76 Å and in all at 3.79 Å. The spins form alternating (110) layers, 2.2 Å apart. The pairs that O bridges at over 140° are Fe–O–Fe at 3.76 Å (140°) and 3.79 Å (143°), all opposed. The moments within atomic spheres, whose radii are about 0.4 of each atom's shortest bond and so grow with it, are Fe ±3.79 μB. Tm's 4f moment is left out, since its 4f electrons are held in the core.", "This is the lowest state found from 18 collinear starts. On the structure relaxed from parallel spins, rougher runs with fewer k-points give the states these energies in meV per Fe, by the share of Fe–Fe pairs that are opposed: this order (all at 3.77 Å, all at 3.81 Å and none at 5.20 Å), −276; half at 3.77 Å, all at 3.81 Å and none at 5.20 Å, −240; none at 3.77 Å, all at 3.81 Å and none at 5.20 Å, −202; all at 3.77 Å, half at 3.81 Å and none at 5.20 Å, −195; parallel, 0. With each relaxed and with the full k-points, this state lies 285 meV per Fe below parallel spins. The list leaves out further states, from −192 up.", "Band gap (r²SCAN+rVV10): 1.62 eV, direct, at the zone-boundary point k = (0, 0.5, 0.5). Here k is in the reciprocal axes of the conventional cell."]}, "run_times": {"this_calculation": ["Our DFT code, r²SCAN+rVV10 single point, 3 runs (20 atoms): from 12 s (72 k-points, light settings) to 24 s (54 k-points, spin-polarised) on 4 vCPUs (AMD EPYC), summing to 58 s.", "Our DFT code, r²SCAN+rVV10 single point, 21 runs (spin-polarised): from 5 s (20 atoms, 72 k-points, light settings) to 56 s (40 atoms, 32 k-points, light settings) on 16 vCPUs, summing to 5.8 min.", "Our DFT code, r²SCAN+rVV10 relaxation, 2 runs (20 atoms, spin-polarised): 10 s (54 k-points, 6 steps) and 21 s (90 k-points, 9 steps) on 16 vCPUs (AMD EPYC).", "Our DFT code, r²SCAN+rVV10 single point with band energies, 2 runs (20 atoms, 200 k-points, spin-polarised): 20 s (bands at 101 k-points) and 22 s (bands at 10 k-points) on 16 vCPUs (AMD EPYC).", "Together these used 1.9 vCPU-hours."]}}